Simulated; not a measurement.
{"formula": "CaMgPt2P2", "space_group": "Pmc2_1", "property": "electric field gradients and quadrupole couplings", "method": {"name": "r²SCAN", "program": "dft", "known_error": "In our tests on 74 crystals, 83 quadrupole couplings of various elements lay typically 10% from the measured ones, and within 25% four times in five, though small ones can be far off."}, "notes": ["The gradients are for atoms at rest. Vzz is the tensor's principal value of largest size. A coupling is the size of eQVzz/h, for the isotope's tabulated quadrupole moment Q (Stone, IAEA, INDC(NDS)-0833, 2021). A site's number counts its element's sites in the structure's order.", "Spin–orbit coupling is left out, which can move the gradients at and beside Pt. In our tests it moved some heavy elements' by next to nothing, and Bi's in Bi₂Se₃ by over half."], "caution": "Some of these results are doubtful; see the notes after them.", "values": {"sites": {"Ca": {"Vzz_1e21_V_per_m2": 1.54, "asymmetry": 0.29, "isotope": "43Ca", "quadrupole_coupling_size_MHz": 1.52, "highest_NQR_line_MHz": 0.323}, "Mg": {"Vzz_1e21_V_per_m2": -0.79, "asymmetry": 0.53, "Vzz_axis": "along a", "isotope": "25Mg", "quadrupole_coupling_size_MHz": 3.79, "highest_NQR_line_MHz": 1.08}, "Pt1": {"Vzz_1e21_V_per_m2": null}, "Pt2": {"Vzz_1e21_V_per_m2": null}, "P1": {"Vzz_1e21_V_per_m2": -5.42, "asymmetry": 0.58}, "P2": {"Vzz_1e21_V_per_m2": -2.74, "asymmetry": 0.7}}}, "structure": {"cell": {"a": 4.146, "b": 8.279, "c": 6.394}, "sites": [["Ca", "2a", 0, 0.1363, 0], ["Mg", "2a", 0, 0.413, 0.4386], ["Pt", "2b", 0.5, 0.1779, 0.3662], ["Pt", "2b", 0.5, 0.3428, 0.7443], ["P", "2b", 0.5, 0.0672, 0.6941], ["P", "2b", 0.5, 0.3911, 0.1158]], "relaxed_in": "r²SCAN", "starting_structure": "a calculated one, made by putting other elements into a structure from the Materials Project or the Crystallography Open Database and relaxing it with the learned potential PET-OMat"}, "ground_state": {"method": "r²SCAN", "program": "dft", "energy_above_hull_meV_per_atom": 2, "magnetic_order": "none"}, "notes_on_the_results": {"notes": ["In 10²¹ V/m², Vzz comes out as +20.0 (asymmetry 0.36) at Pt1 and +23.8 (asymmetry 0.46) at Pt2. That isn't given as a value, since it's what is left of large parts that cancel, on which our codes have disagreed.", "At Ca, P1 and P2, a coarser mesh of k-points may change the gradient by up to a quarter, or by 0.04 × 10²¹ V/m² where it is small."]}, "run_times": {"this_property": ["r²SCAN single point with electric field gradients (12 atoms, 864 k-points): 19 s on 16 vCPUs (AMD EPYC).", "r²SCAN single point with electric field gradients (12 atoms, 400 k-points): 41 s on 4 vCPUs (AMD EPYC).", "Together these used 7.8 vCPU-minutes."]}}